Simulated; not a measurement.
{"formula": "Ag2CdSnS4", "space_group": "I-42m", "property": "orbital make-up of the electronic states", "method": {"name": "r²SCAN+rVV10, with Löwdin's projections of the states", "program": "our DFT code", "known_error": "In our tests on 61 crystals, our DFT code and VASP agreed within 0.05 eV on a centre and 1 point on a share nine times in ten, but another choice of orbitals often changes a share by 10 to 60% of itself, and typically moves a centre by 0.1 eV, or by 0.3 for an early metal's d and 0.7 for a metal's p."}, "notes": ["Our DFT code projects the states on free atoms' orbitals, made orthogonal by Löwdin's method, and our own script averages over energy, so counts and shares are approximate.", "A shell's centre is the mean energy of the middle 80% of its filled states, over all its element's atoms, and its marks are the means around their 10% and 90% points. Its count includes its share of the bonds, so a formally empty shell has one too.", "In our tests against measurement (in arXiv:1505.05245 and arXiv:2007.11150), r²SCAN put the d states of Zn and Cd 1.6 to 3.2 eV too high.", "Energies are from the valence-band top, and states are counted down to −12 eV, or −17 for Cd 4d, Sn 5s, Sn 5p and S 3p. A shell may have gaps between its marks, so its centre is a mean and needn't be a level. Weight in a distant band can pull a mark far out, and the centre too.", "The shares of the highest filled and the lowest empty state are means over any states that are degenerate with them. Those within 0.3 eV can differ, since a flatter band nearby can outweigh that state.", "These states are calculated without spin–orbit coupling, which would split Sn 5p.", "The remaining notes are on the crystal's structure and ground state.", "r²SCAN+rVV10 puts Cu's and Ag's filled d levels too high, so such a compound's gap is typically 0.6 to 1.1 eV too narrow, and can close."], "caution": "Some of these results are doubtful; see the notes after them.", "values": {"filled_shells": {"Ag 4d": {"electrons_per_atom": 9.8, "centre_eV": -3.08, "lower_mark_eV": -4.4, "upper_mark_eV": -1.2}, "Cd 4d": {"electrons_per_atom": 10.0, "centre_eV": -8.38, "lower_mark_eV": -8.6, "upper_mark_eV": -7.9}, "Sn 5s": {"electrons_per_atom": 1.2, "centre_eV": -8.92, "lower_mark_eV": -13.9, "upper_mark_eV": -5.6}, "Sn 5p": {"electrons_per_atom": 2.0, "centre_eV": null, "lower_mark_eV": null, "upper_mark_eV": -2.1}, "S 3p": {"electrons_per_atom": 4.9, "centre_eV": -3.09, "lower_mark_eV": -5.5, "upper_mark_eV": -0.7}}, "shares_within_0.3_eV_of_the_valence_band_top_percent": {"S 3p": 67, "Ag 4d": 29, "Cd 4d": 1, "Sn 5p": 1, "the rest": 2}, "shares_within_0.3_eV_of_the_conduction_band_bottom_percent": {"S 3p": 24, "Sn 5s": 16, "Ag 4d": 3, "the rest": 57}, "shares_of_the_highest_filled_state_percent": {"S 3p": 69, "Ag 4d": 29, "Cd 4d": 1, "the rest": 1}, "shares_of_the_lowest_empty_state_percent": {"Sn 5s": 17, "S 3p": 13, "Ag 4d": 1, "the rest": 68}}, "structure": {"cell": {"a": 5.704, "c": 11.89}, "sites": [["Ag", "4d", 0, 0.5, 0.25], ["Cd", "2a", 0, 0, 0], ["Sn", "2b", 0, 0, 0.5], ["S", "8i", 0.24, 0.24, 0.3784]], "relaxed_in": "r²SCAN+rVV10", "starting_structure": "a calculated one from the Alexandria database"}, "ground_state": {"method": "r²SCAN+rVV10", "program": "our DFT code", "energy_above_hull_meV_per_atom": 14, "magnetic_order": "none"}, "notes_on_the_results": {"notes": ["Part of Sn 5p lies far down, among the s bands, which pull its lower mark down to −13.1 eV, and can pull its centre too, which comes out at −6.28 eV, so neither is given as a value.", "The rest of the states lies in shells that aren't named, such as most elements' outer s, or in no orbital, as between the atoms. At the conduction-band bottom it is so large that the named shells are a poor description. Most metals' empty p shells aren't projected on, so their neighbours' counts and shares take in part of that weight.", "The remaining notes are on the crystal's structure and ground state.", "Another structure of this formula, one from OQMD in space group Pc, lies 7 meV per atom below the crystal."]}, "run_times": {"this_property": ["Our DFT code, r²SCAN+rVV10 single point with density of states (8 atoms, 6×6×6 k-mesh, 11×11×11 k-mesh for the density of states): 24 s on 16 vCPUs (Intel Xeon)."]}}